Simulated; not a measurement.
{"material": "rutile TiO₂ with 2 N for O and 1 O vacancy in 16 formula units, in the lowest arrangement found, stress-free", "wanted": "its energy against competing phases", "series": ["rutile TiO₂ with n times 2 N for O and 1 O vacancy, in the lowest arrangement found, stress-free: the share changes"], "method": "Plane-wave PAW DFT in VASP 6.6.1 (a patched build, r10), at 0 K and without spin, in a neutral periodic cell, Ti₁₆O₂₉N₂. It has a cutoff of 600 eV, mostly the GW potentials, a correction for Pulay stress, and 8 k-points, moved a quarter of a step off Γ. The learned potential PET-MAD relaxed all 141 distinct arrangements of the added and missing atoms. It then searched for distortions from 222 shaken starts, and PBEsol relaxed its lowest 6 minima and went on from the lowest. The arrangements had two searches, of which the second and longer favoured symmetric ones, and replaced the first only if PBEsol put it 3 meV per formula unit lower. Each functional relaxed the atoms and the lattice itself, and went on downhill wherever a vibration at Γ was unstable, alone or with a strain, whose stiffness was taken from the learned potential. So only distortions with this cell's period were tried. Each other phase has its own search and relaxations, in a cell and on a k-mesh of its own. The α-PbO₂-type cell had no test of its vibrations in DFT. HSE06's energies are for the r²SCAN+rVV10 structures, as PBEsol's on a fine k-mesh plus the hybrid's change from it on a coarse one.", "definitions": "A formula unit is that of the undoped host, TiO₂, with its share of any added or missing atoms. Energies have no zero-point or thermal part, and no surfaces. A cell's framework is the bonds of the cations on Ti's sites, up to 1.3 times each one's mean length. The cell counts as its phase while it keeps most of the ideal framework's bonds, gains few others, and keeps roughly its shape, so it may be tilted, distorted, or rebuilt around a dopant. Coordinations are Hoppe's effective ones.", "known_errors": ["Against measurements, where the first method is judged by marks that were set beforehand.", "The enthalpy from undoped rutile to anatase, brookite and α-PbO₂-type TiO₂, in r²SCAN+rVV10, PBEsol, the LDA and HSE06: 3 changes are off by 169%, 287%, 240% and 305% of their mean size (mark 50%); the sign is right in 0, 0, 0 and 0 of 3 (mark 100%). That misses.", "Every method here puts undoped anatase, brookite and α-PbO₂-type TiO₂ below rutile, though all three are measured to lie above it.", "In four cases, finer k-meshes moved these energies by up to 1.5 meV per formula unit (6% of that difference), and HSE06's by up to 4 meV (1% of that one).", "A doped cell is one arrangement, and not an average over them. So the arrangement, and the cell's shape, can decide the sign of a change, and of a trend with the share.", "The learned potential slightly favours polar forms. Of the first 135 cells that were searched again from another seed, two ended lower, by 1 and 4 meV per formula unit. "], "the anatase phase's energy over the rutile one's, in meV per formula unit": {"r²SCAN+rVV10": -29.8, "PBEsol": -83.6, "LDA": -55.5, "HSE06": -117.9, "methods_agree_on_the_sign": "yes"}, "the α-PbO₂-type phase's energy over the rutile one's, in meV per formula unit": {"r²SCAN+rVV10": -6.5, "PBEsol": -3.6, "LDA": -11.9, "HSE06": 12.1, "methods_agree_on_the_sign": "no"}, "changes": {"from": "rutile TiO₂, stress-free", "the anatase phase's energy over the rutile one's, in meV per formula unit": {"r²SCAN+rVV10": -25.5, "PBEsol": -20.8, "LDA": -20.9, "HSE06": -26.6, "methods_agree_on_the_sign": "yes"}, "the α-PbO₂-type phase's energy over the rutile one's, in meV per formula unit": {"r²SCAN+rVV10": 20.1, "PBEsol": 18.8, "LDA": 16.6, "HSE06": 18.3, "methods_agree_on_the_sign": "yes"}}, "each_phase_in_r²SCAN+rVV10": {"rutile": {"space_group": "Cm", "a_b_c_A": [4.596, 4.596, 2.968], "volume_per_formula_unit_A3": 31.34, "mean_bond_A_and_coordination": {"Ti": [1.947, 5.7]}, "framework's_bonds": {"ideal": 93, "lost": 0, "new": 0}, "largest_shift_from_an_ideal_site_A": 0.36, "HSE06_gap_eV": 3.21}, "anatase": {"space_group": "Pm", "a_b_c_A": [3.79, 3.755, 9.69], "volume_per_formula_unit_A3": 34.47, "mean_bond_A_and_coordination": {"Ti": [1.937, 5.7]}, "framework's_bonds": {"ideal": 93, "lost": 1, "new": 0}, "largest_shift_from_an_ideal_site_A": 0.61, "HSE06_gap_eV": 3.18}, "α-PbO₂-type": {"space_group": "P1", "a_b_c_A": [4.55, 5.505, 4.908], "volume_per_formula_unit_A3": 30.73, "mean_bond_A_and_coordination": {"Ti": [1.939, 5.4]}, "framework's_bonds": {"ideal": 93, "lost": 0, "new": 0}, "largest_shift_from_an_ideal_site_A": 0.35, "HSE06_gap_eV": 3.61}}, "run_times": ["a search with the learned potential PET-MAD, 3 runs (47 atoms): 253 to 626 s each on 16 vCPUs (AMD EPYC).", "a search with the learned potential PET-MAD, 3 runs (47 atoms): 329 to 622 s each on 32 vCPUs (AMD EPYC, Intel Xeon).", "PBEsol relaxation in VASP, 18 runs (47 atoms): 120 to 1,326 s each on 32 vCPUs (AMD EPYC, Intel Xeon).", "PBEsol forces on displaced atoms in VASP, 24 runs (47 atoms): 1,153 to 5,239 s each on 32 vCPUs (AMD EPYC, Intel Xeon).", "r²SCAN+rVV10 relaxation in VASP, 5 runs (47 atoms): 624 to 1,812 s each on 32 vCPUs (AMD EPYC).", "PBEsol permittivity and Born charges by perturbation theory in VASP, 3 runs (47 atoms): 1,868 to 3,174 s each on 32 vCPUs (AMD EPYC).", "r²SCAN+rVV10 forces on displaced atoms in VASP, 13 runs (47 atoms): 769 to 1,720 s each on 32 vCPUs (AMD EPYC, Intel Xeon).", "LDA relaxation in VASP, 3 runs (47 atoms): 186 to 1,156 s each on 32 vCPUs (AMD EPYC).", "LDA forces on displaced atoms in VASP, 7 runs (47 atoms): 161 to 2,324 s each on 32 vCPUs (AMD EPYC, Intel Xeon).", "r²SCAN+rVV10 relaxation under constant forces in VASP, 7 runs (47 atoms): 1,145 to 3,125 s each on 32 vCPUs (AMD EPYC, Intel Xeon).", "r²SCAN+rVV10 levels on a fine mesh in VASP (47 atoms): 1,439 s on 32 vCPUs (AMD EPYC).", "PBEsol relaxation under constant forces in VASP, 3 runs (47 atoms): 814 to 1,290 s each on 32 vCPUs (AMD EPYC, Intel Xeon).", "PBEsol levels on a fine mesh in VASP, 4 runs (47 atoms): 693 to 1,078 s each on 32 vCPUs (AMD EPYC, Intel Xeon).", "LDA permittivity and Born charges by perturbation theory in VASP (47 atoms): 2,989 s on 32 vCPUs (AMD EPYC).", "LDA relaxation under constant forces in VASP, 3 runs (47 atoms): 501 to 1,289 s each on 32 vCPUs (AMD EPYC).", "LDA levels on a fine mesh in VASP (47 atoms): 575 s on 32 vCPUs (Intel Xeon).", "HSE06 single point in VASP, 3 runs (47 atoms): 1,174 to 2,012 s each on 32 vCPUs (AMD EPYC, Intel Xeon).", "dielectric-dependent hybrid single point in VASP (47 atoms): 2,417 s on 32 vCPUs (AMD EPYC)."]}